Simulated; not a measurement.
{"formula": "CsCuIBr6", "space_group": "P1", "property": "effective masses", "method": {"name": "r²SCAN+rVV10 without spin–orbit coupling or phonons, as the bare bands' conductivity masses, averaged over each edge's carriers at 300 K", "program": "The DFT code and BoltzTraP2 26.3.1"}, "notes": ["A carrier's mass is the harmonic mean over directions.", "The distance to the next band is the least at one k-point, among the states within 0.1 eV of the edge.", "Spin–orbit coupling on its heavy atoms can change the masses markedly.", "The moments are held in their order, which a real crystal may have lost at 300 K. Another order, even of nearly the same energy, can halve or double a heavy mass.", "Values are capped at 50 mₑ. A heavier mass is only rough, and the interpolation's noise can make it far too light.", "The remaining notes are on the crystal's structure and ground state.", "Without a U, the gap in r²SCAN+rVV10 of a compound with moments on an open d shell can be several times too narrow.", "r²SCAN+rVV10 can choose the wrong magnetic order, or give one to a crystal that really has none."], "caution": "Some of these results are doubtful; see the notes after them.", "values": {"electron_mass_mₑ": 29, "electron_masses_by_direction_mₑ": {"at 10° from the normal to the ab plane": 16, "at 11° from [110]": 31, "at 2° from [1−10]": "over 50"}, "electron_density_of_states_mass_mₑ": 9.9, "effective_density_of_conduction_states_at_300_K_per_cm3": 7.8e+20, "distance_to_the_next_conduction_band_of_its_spin_eV": 0.88, "hole_mass_mₑ": 6.7, "hole_masses_by_direction_mₑ": {"at 2° from the normal to the ab plane": 3.1, "at 12° from [110]": 15, "at 18° from [1−10]": 18}, "hole_density_of_states_mass_mₑ": 7.3, "effective_density_of_valence_states_at_300_K_per_cm3": 5e+20, "distance_to_the_next_valence_band_of_its_spin_eV": 0.02}, "structure": {"cell": {"a": 6.02, "b": 6.665, "c": 8.553, "alpha": 93.71, "beta": 84.17, "gamma": 69.19}, "sites": [["Cs", "1a", 0, 0, 0], ["Cu", "1a", 0.5094, 0.6808, 0.2894], ["I", "1a", 0.3465, 0.3999, 0.6205], ["Br", "1a", 0.1525, 0.7868, 0.496], ["Br", "1a", 0.4563, 1.0275, 0.2306], ["Br", "1a", 0.5051, 0.5192, 0.035], ["Br", "1a", 0.5448, 0.0243, 0.7273], ["Br", "1a", 0.7677, 0.3794, 0.3985], ["Br", "1a", 0.9453, 0.4892, 0.8107]], "relaxed_in": "r²SCAN+rVV10", "starting_structure": "a calculated one from the Alexandria database"}, "ground_state": {"method": "r²SCAN+rVV10", "program": "dft", "energy_above_hull_meV_per_atom": 62, "magnetic_order": "antiferromagnetic"}, "notes_on_the_results": {"notes": ["Electrons: 15.8 mₑ at 10° from the normal to the ab plane, 31.4 at 11° from [110] and 130 at 2° from [1−10], with a harmonic mean of 29.2. Their density-of-states mass, with all bands and valleys, is 9.88 mₑ. At the edge's own wavevector, the next band of its spin lies 1.03 eV higher. Among the states within 0.1 eV of the edge, that vertical distance falls to about 0.88 eV.", "The gap of these bands, 0.81 eV, is well under HSE06's, 2.02, but HSE06 can overstate the gaps of such compounds, so either may be the nearer.", "The magnetic cell is twice as large as the crystal's primitive cell. That folds the bands, so the next band can be the same one, brought from another wavevector."], "on_the_method": {"known_error": "We have no test on magnets or on bands as narrow as its electrons' and holes', whose masses depend strongly on the functional, and whose real carriers often hop as small polarons."}}, "run_times": {"this_property": ["r²SCAN+rVV10 single point with band energies, 6 runs (18 atoms, 60 k-points, spin-polarised): from 25 s (bands at 1 k-point) to 4.8 min (bands at 320 k-points) on 16 vCPUs (Intel Xeon), summing to 13 min.", "BoltzTraP2, band interpolation and Boltzmann transport (18 atoms, 16 bands, 323 irreducible k-points): 7 s on 4 vCPUs (AMD EPYC).", "Together these used 3.6 vCPU-hours."]}}